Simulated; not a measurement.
{"formula": "AgCo2Te4", "space_group": "Fd-3m", "property": "plasma frequency and Fermi velocity", "method": {"name": "r²SCAN", "program": "The DFT code and BoltzTraP2 26.3.1", "known_error": "In our tests on 28 metals, its plasma frequencies missed the measured ones by 13% in the median and were mostly too high, most of all in the magnets Fe and FeSn, at 1.7 and 2.6 times the measured."}, "notes": ["BoltzTraP2 interpolated the bands from 35 irreducible k-points. The sums over the Fermi surface are at 300 K, without spin–orbit coupling. The plasma frequency is Drude's, unscreened. All electrons are taken to have one mean free path λ, which isn't calculated. Correlations that make electrons heavier are left out.", "The remaining notes are on the crystal's structure and ground state.", "r²SCAN puts the magnetic metals Cr, Fe and Co too low in energy beside many of their compounds, so this crystal's energy above the hull may be too high."], "structure": {"origin_choice": 2, "cell": {"a": 10.962}, "sites": [["Ag", "8a", 0.125, 0.125, 0.125], ["Co", "16d", 0.5, 0.5, 0.5], ["Te", "32e", 0.267, 0.267, 0.267]], "relaxed_in": "r²SCAN", "starting_structure": "a calculated one, made by putting other elements into a structure from the Materials Project or the Crystallography Open Database and relaxing it with the learned potential PET-OMat"}, "values": {"plasma_frequency_eV": 2.99, "rms_fermi_velocity_1e5_m_per_s": 4.95, "resistivity_times_mean_free_path_1e-16_ohm_m2": 27.9}, "ground_state": {"method": "r²SCAN", "program": "dft", "energy_above_hull_meV_per_atom": 10, "magnetic_order": "none"}, "notes_on_the_results": {"notes": ["On their own k-mesh, these sums have 0.33 states per eV and atom at the Fermi level."]}, "run_times": {"this_property": ["r²SCAN single point with band energies, 2 runs (14 atoms, 5×5×5 k-mesh): 15 s (bands at 16 k-points) and 22 s (bands at 35 k-points) on 4 vCPUs (AMD EPYC).", "r²SCAN single point with band energies (14 atoms, 5×5×5 k-mesh, bands at 320 k-points): 25 s on 16 vCPUs (AMD EPYC).", "BoltzTraP2, band interpolation and Boltzmann transport, 2 runs (14 atoms): 3 s (4 bands, 16 irreducible k-points) and 3 s (3 bands, 35 irreducible k-points) on 4 vCPUs (AMD EPYC).", "Together these used 9.5 vCPU-minutes."]}}